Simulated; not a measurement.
{"formula": "URu2Zn20", "space_group": "Fd-3m", "property": "Mössbauer parameters", "of": {"nucleus": "99Ru"}, "method": {"name": "r²SCAN", "program": "dft", "known_error": "In our tests its isomer shifts missed 11 measured ones by 0.06 mm/s on average, of a range of 1.9."}, "notes": ["The parameters are for atoms at rest. Velocities are for the γ ray of 89.4 keV. The coupling is eQVzz, for the excited level's tabulated quadrupole moment Q of +231 mb (Stone, IAEA, INDC(NDS)-0833, 2021).", "The hyperfine field rests on the calculated magnetic order, leaves out its orbital and dipolar parts, which can be as large, and isn't given as a value. In our tests on two oxides, with parallel spins, it was 0.9 and 2.9 times the measured one.", "The isomer shift is against Ru metal, from the density at the nucleus by a straight line that is fitted to the measured shifts of 11 sites. Four of those are complex ions, which we calculated in salts of our own choice. We haven't compared this nucleus's calculated couplings with measured ones.", "Spin–orbit coupling is left out, which can move the gradients at and beside U. In our tests it moved some heavy elements' by next to nothing, and Bi's in Bi₂Se₃ by over half.", "The gradients are those of the magnetic state, whose order, uneven filling of the orbitals or slight distortion can give a site a gradient or an asymmetry that the structure's symmetry forbids.", "A range runs over a site's atoms, which the magnetic state makes differ.", "The remaining notes are on the crystal's structure and ground state.", "A partly filled 5f shell has several states in r²SCAN, and a calculation can end in one that is up to 0.1 eV per atom above the lowest, with another gap and another ranking of the magnetic orders. In our tests, r²SCAN's volumes for metals with moments on uranium ran from 4% too small to 7% too large.", "DFT can miss strong correlation in the 5f bands of uranium, so the real states at the Fermi level may be quite different.", "r²SCAN can give a metal moments that are too large, or that the real one lacks, and can choose the wrong order."], "caution": "The crystal's structure or ground state is in some doubt; see the notes after the results.", "values": {"sites": {"Ru": {"isomer_shift_mm_per_s": -0.45, "quadrupole_coupling_mm_per_s": -0.55, "Vzz_1e21_V_per_m2": -7.13, "asymmetry": {"from": 0.0, "to": 0.08}, "Vzz_axis": "along ⟨111⟩", "contact_hyperfine_field_T": null}}}, "structure": {"origin_choice": 2, "cell": {"a": 14.106}, "sites": [["U", "8a", 0.125, 0.125, 0.125], ["Ru", "16d", 0.5, 0.5, 0.5], ["Zn", "16c", 0, 0, 0], ["Zn", "48f", 0.4885, 0.125, 0.125], ["Zn", "96g", 0.0593, 0.0593, 0.3255]], "relaxed_in": "r²SCAN", "starting_structure": "a calculated one from the Materials Project"}, "ground_state": {"method": "r²SCAN", "program": "dft", "energy_above_hull_meV_per_atom": 6, "magnetic_order": "ferromagnetic", "kind_of_order_is_decided_in_this_method": false}, "notes_on_the_results": {"notes": ["At Ru the calculation gives a contact hyperfine field of +0.5 to +1.0 T, counted as positive along the crystal's net spin moment.", "By Löwdin's projections, Ru's d orbitals hold 8.13 electrons, and dxy + dx²−y² − (dxz + dyz)/2 − dz² is −0.04, with z along the axis of Vzz. These counts move charge from anions to cations, so they compare only between sites with like neighbours, and to about 0.03 electron. A positive imbalance makes Vzz more positive, but uneven p orbitals, which aren't counted, often outweigh it.", "The remaining notes are on the crystal's structure and ground state.", "The ground state's moments on uranium are the spins alone, without the orbital moments that spin–orbit coupling brings. The real moments on uranium, and their order, may be quite different, and in many such metals they vanish.", "The magnetic order is undecided, since an order that lay near or below parallel spins in rougher runs has no final run on this structure.", "A distortion to a lower symmetry shifts atoms by up to 0.02 Å, which is averaged out in the structure that is given."]}, "run_times": {"this_property": ["r²SCAN single point with electric field gradients, 3 runs (92 atoms, spin-polarised): from 17 min (49 k-points) to 1.7 h (108 k-points) on 16 vCPUs (Intel Xeon), summing to 3.3 h.", "r²SCAN single point (92 atoms, 64 k-points, spin-polarised): 23 min on 16 vCPUs (Intel Xeon).", "Together these used 59 vCPU-hours."]}}